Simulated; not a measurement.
{"series": "Responses to fields and strains: Wurtzites with 8 B on cation sites, in a cell of 48 formula units, as a film at +3% strain", "what_changes": "the host", "about": "These values are gathered from the members' own records, and the series may have further members that aren't given here. A pair of members is compared in the methods that have both. The methods disagree on it if two put it in opposite orders, each by more than any stated margin, and it's otherwise too close to tell if one is within that margin. Signs are counted likewise. A percentage is null where the mean size is within the margin. Agreement between methods doesn't show that they're right.", "quantities": [{"quantity": "the wurtzite phase's static permittivity along c", "methods_and_checks": [{"for": ["AlN", "Al0.67Sc0.33N"], "about": "DFT, for one domain at 0 K, from structures that the learned potential PET-MAD proposed. Each functional has its own relaxations. Against measurements, the static permittivity of stress-free cells in r²SCAN+rVV10 had errors of −35 to +15% (9 values) in AlN and its alloys."}, {"for": ["GaN"], "about": "DFT, for one domain at 0 K, from structures that the learned potential PET-MAD proposed. Each functional has its own relaxations. Against measurements, the static permittivity of stress-free cells in r²SCAN+rVV10 had errors of +0 to +1% (2 values) in GaN."}], "members": [{"member": "AlN", "r²SCAN+rVV10": 10.42, "r²SCAN": 10.4, "PBEsol": 11.26, "LDA": 10.94}, {"member": "GaN", "r²SCAN+rVV10": 11.09, "r²SCAN": 11.16, "PBEsol": 11.72, "LDA": 11.25}, {"member": "Al0.67Sc0.33N", "r²SCAN+rVV10": 18.56, "r²SCAN": 18.61, "PBEsol": 20.83, "LDA": 20.31}], "agreement": {"margin": 0.05, "all methods": {"on_each_member's_sign": {"agree": 3, "disagree": 0}, "on_each_pair's_order": {"agree": 3, "disagree": 0}}, "r²SCAN against r²SCAN+rVV10": {"on_each_member's_sign": {"agree": 3, "disagree": 0}, "on_each_pair's_order": {"agree": 3, "disagree": 0}, "mean_difference": 0.0333, "mean_absolute_difference_as_percent_of_the_mean_size": 0.3, "mean_absolute_difference_in_changes_between_members_as_percent_of_their_mean_size": 1.1}, "PBEsol against r²SCAN+rVV10": {"on_each_member's_sign": {"agree": 3, "disagree": 0}, "on_each_pair's_order": {"agree": 3, "disagree": 0}, "mean_difference": 1.25, "mean_absolute_difference_as_percent_of_the_mean_size": 9.3, "mean_absolute_difference_in_changes_between_members_as_percent_of_their_mean_size": 20.1}, "LDA against r²SCAN+rVV10": {"on_each_member's_sign": {"agree": 3, "disagree": 0}, "on_each_pair's_order": {"agree": 3, "disagree": 0}, "mean_difference": 0.81, "mean_absolute_difference_as_percent_of_the_mean_size": 6.1, "mean_absolute_difference_in_changes_between_members_as_percent_of_their_mean_size": 19.5}}}, {"quantity": "the wurtzite phase's e33, in C/m²", "methods_and_checks": [{"for": ["AlN", "Al0.67Sc0.33N"], "about": "DFT, for one domain at 0 K, from structures that the learned potential PET-MAD proposed. Each functional has its own relaxations. Against measurements, the constants e of stress-free cells in r²SCAN+rVV10 had errors of −13 to +24% (14 values) in AlN and its alloys."}, {"for": ["GaN"], "about": "DFT, for one domain at 0 K, from structures that the learned potential PET-MAD proposed. Each functional has its own relaxations. This quantity wasn't checked against measurements in GaN."}], "members": [{"member": "AlN", "r²SCAN+rVV10": 2.21, "r²SCAN": 2.15, "PBEsol": 2.38, "LDA": 2.37}, {"member": "GaN", "r²SCAN+rVV10": 1.1, "r²SCAN": 1.03, "PBEsol": 1.1, "LDA": 1.17}, {"member": "Al0.67Sc0.33N", "r²SCAN+rVV10": 3.09, "r²SCAN": 3.03, "PBEsol": 3.19, "LDA": 3.18}], "agreement": {"margin": 0.015, "all methods": {"on_each_member's_sign": {"agree": 3, "disagree": 0}, "on_each_pair's_order": {"agree": 3, "disagree": 0}}, "r²SCAN against r²SCAN+rVV10": {"on_each_member's_sign": {"agree": 3, "disagree": 0}, "on_each_pair's_order": {"agree": 3, "disagree": 0}, "mean_difference": -0.0633, "mean_absolute_difference_as_percent_of_the_mean_size": 3.0, "mean_absolute_difference_in_changes_between_members_as_percent_of_their_mean_size": 0.5}, "PBEsol against r²SCAN+rVV10": {"on_each_member's_sign": {"agree": 3, "disagree": 0}, "on_each_pair's_order": {"agree": 3, "disagree": 0}, "mean_difference": 0.09, "mean_absolute_difference_as_percent_of_the_mean_size": 4.2, "mean_absolute_difference_in_changes_between_members_as_percent_of_their_mean_size": 8.5}, "LDA against r²SCAN+rVV10": {"on_each_member's_sign": {"agree": 3, "disagree": 0}, "on_each_pair's_order": {"agree": 3, "disagree": 0}, "mean_difference": 0.107, "mean_absolute_difference_as_percent_of_the_mean_size": 5.0, "mean_absolute_difference_in_changes_between_members_as_percent_of_their_mean_size": 4.5}}}, {"quantity": "the wurtzite phase's d33 with its plane clamped, in pm/V", "methods_and_checks": [{"for": ["AlN", "Al0.67Sc0.33N"], "about": "DFT, for one domain at 0 K, from structures that the learned potential PET-MAD proposed. Each functional has its own relaxations. Against measurements, the constants d of stress-free cells in r²SCAN+rVV10 had errors of −22 to +28% (9 values) in AlN and its alloys."}, {"for": ["GaN"], "about": "DFT, for one domain at 0 K, from structures that the learned potential PET-MAD proposed. Each functional has its own relaxations. This quantity wasn't checked against measurements in GaN."}], "members": [{"member": "AlN", "r²SCAN+rVV10": 6.8, "r²SCAN": 6.59, "PBEsol": 8.01, "LDA": 7.72}, {"member": "GaN", "r²SCAN+rVV10": 2.82, "r²SCAN": 2.68, "PBEsol": 2.97, "LDA": 2.96}, {"member": "Al0.67Sc0.33N", "r²SCAN+rVV10": 19.26, "r²SCAN": 19.08, "PBEsol": 21.34, "LDA": 20.17}], "agreement": {"margin": 0.05, "all methods": {"on_each_member's_sign": {"agree": 3, "disagree": 0}, "on_each_pair's_order": {"agree": 3, "disagree": 0}}, "r²SCAN against r²SCAN+rVV10": {"on_each_member's_sign": {"agree": 3, "disagree": 0}, "on_each_pair's_order": {"agree": 3, "disagree": 0}, "mean_difference": -0.177, "mean_absolute_difference_as_percent_of_the_mean_size": 1.8, "mean_absolute_difference_in_changes_between_members_as_percent_of_their_mean_size": 0.4}, "PBEsol against r²SCAN+rVV10": {"on_each_member's_sign": {"agree": 3, "disagree": 0}, "on_each_pair's_order": {"agree": 3, "disagree": 0}, "mean_difference": 1.15, "mean_absolute_difference_as_percent_of_the_mean_size": 11.9, "mean_absolute_difference_in_changes_between_members_as_percent_of_their_mean_size": 11.7}, "LDA against r²SCAN+rVV10": {"on_each_member's_sign": {"agree": 3, "disagree": 0}, "on_each_pair's_order": {"agree": 3, "disagree": 0}, "mean_difference": 0.657, "mean_absolute_difference_as_percent_of_the_mean_size": 6.8, "mean_absolute_difference_in_changes_between_members_as_percent_of_their_mean_size": 4.7}}}, {"quantity": "the wurtzite phase's thickness coupling kt², in %", "methods_and_checks": [{"for": ["AlN", "Al0.67Sc0.33N"], "about": "DFT, for one domain at 0 K, from structures that the learned potential PET-MAD proposed. Each functional has its own relaxations. Against measurements, the coupling of stress-free cells in r²SCAN+rVV10 had errors of −4 to +94% (7 values) in AlN and its alloys."}, {"for": ["GaN"], "about": "DFT, for one domain at 0 K, from structures that the learned potential PET-MAD proposed. Each functional has its own relaxations. This quantity wasn't checked against measurements in GaN."}], "members": [{"member": "AlN", "r²SCAN+rVV10": 14.0, "r²SCAN": 13.3, "PBEsol": 16.0, "LDA": 15.9}, {"member": "GaN", "r²SCAN+rVV10": 3.1, "r²SCAN": 2.7, "PBEsol": 3.1, "LDA": 3.4}, {"member": "Al0.67Sc0.33N", "r²SCAN+rVV10": 26.6, "r²SCAN": 25.9, "PBEsol": 26.9, "LDA": 26.3}], "agreement": {"margin": 0.15, "all methods": {"on_each_member's_sign": {"agree": 3, "disagree": 0}, "on_each_pair's_order": {"agree": 3, "disagree": 0}}, "r²SCAN against r²SCAN+rVV10": {"on_each_member's_sign": {"agree": 3, "disagree": 0}, "on_each_pair's_order": {"agree": 3, "disagree": 0}, "mean_difference": -0.6, "mean_absolute_difference_as_percent_of_the_mean_size": 4.1, "mean_absolute_difference_in_changes_between_members_as_percent_of_their_mean_size": 1.3}, "PBEsol against r²SCAN+rVV10": {"on_each_member's_sign": {"agree": 3, "disagree": 0}, "on_each_pair's_order": {"agree": 3, "disagree": 0}, "mean_difference": 0.767, "mean_absolute_difference_as_percent_of_the_mean_size": 5.3, "mean_absolute_difference_in_changes_between_members_as_percent_of_their_mean_size": 8.5}, "LDA against r²SCAN+rVV10": {"on_each_member's_sign": {"agree": 3, "disagree": 0}, "on_each_pair's_order": {"agree": 3, "disagree": 0}, "mean_difference": 0.633, "mean_absolute_difference_as_percent_of_the_mean_size": 5.7, "mean_absolute_difference_in_changes_between_members_as_percent_of_their_mean_size": 9.4}}}, {"quantity": "the wurtzite phase's C33, in GPa", "methods_and_checks": [{"for": ["AlN", "Al0.67Sc0.33N"], "about": "DFT, for one domain at 0 K, from structures that the learned potential PET-MAD proposed. Each functional has its own relaxations. Against measurements, the stiffness of stress-free cells in r²SCAN+rVV10 had errors of −16 to +14% (19 values) in AlN and its alloys."}, {"for": ["GaN"], "about": "DFT, for one domain at 0 K, from structures that the learned potential PET-MAD proposed. Each functional has its own relaxations. Against measurements, the stiffness of stress-free cells in r²SCAN+rVV10 had errors of −2 to +5% (5 values) in GaN."}], "members": [{"member": "AlN", "r²SCAN+rVV10": 325.0, "r²SCAN": 326.0, "PBEsol": 297.0, "LDA": 307.0}, {"member": "GaN", "r²SCAN+rVV10": 389.0, "r²SCAN": 385.0, "PBEsol": 370.0, "LDA": 394.0}, {"member": "Al0.67Sc0.33N", "r²SCAN+rVV10": 161.0, "r²SCAN": 159.0, "PBEsol": 149.0, "LDA": 158.0}], "agreement": {"margin": 1.5, "all methods": {"on_each_member's_sign": {"agree": 3, "disagree": 0}, "on_each_pair's_order": {"agree": 3, "disagree": 0}}, "r²SCAN against r²SCAN+rVV10": {"on_each_member's_sign": {"agree": 3, "disagree": 0}, "on_each_pair's_order": {"agree": 3, "disagree": 0}, "mean_difference": -1.67, "mean_absolute_difference_as_percent_of_the_mean_size": 0.8, "mean_absolute_difference_in_changes_between_members_as_percent_of_their_mean_size": 2.2}, "PBEsol against r²SCAN+rVV10": {"on_each_member's_sign": {"agree": 3, "disagree": 0}, "on_each_pair's_order": {"agree": 3, "disagree": 0}, "mean_difference": -19.7, "mean_absolute_difference_as_percent_of_the_mean_size": 6.7, "mean_absolute_difference_in_changes_between_members_as_percent_of_their_mean_size": 7.0}, "LDA against r²SCAN+rVV10": {"on_each_member's_sign": {"agree": 3, "disagree": 0}, "on_each_pair's_order": {"agree": 3, "disagree": 0}, "mean_difference": -5.33, "mean_absolute_difference_as_percent_of_the_mean_size": 3.0, "mean_absolute_difference_in_changes_between_members_as_percent_of_their_mean_size": 10.1}}}]}